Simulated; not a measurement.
{"formula": "Co2Pd", "space_group": "Pnma", "property": "magnetic ground state among collinear orders", "method": {"name": "r²SCAN", "program": "dft", "known_error": "On metals of V to Ni other than oxides and halides in our tests, it told rightly whether a magnet has a net moment or is an antiferromagnet in 82 of 96, made strong magnets' net moments 14% too large on average, and gave moments to 13 of 22 that have no magnetic order. Its competing phases and elements may have used any of our builds. Put on one zero, their energies agreed within 0.13 meV per atom in nine of ten, but about one magnetic run in fifty ended in another state."}, "notes": ["The moments are spins alone, and a site's is that within a sphere whose radius is about 0.4 of its atom's shortest bond.", "A label such as Co1 counts that element's sites, in the structure's order.", "Moments that are too large can reverse the polarisation's sign, as they do in iron.", "r²SCAN puts the magnetic metals Cr, Fe and Co too low in energy beside many of their compounds, so one that has been made can seem unstable, most of all where that element is among its competing phases.", "In our tests r²SCAN made most magnetic metals' net moments too large, a few by over half. A weak moment can be several times too large, and even a large one may not be real."], "caution": "Some of these results are doubtful; see the notes after them.", "structure": {"cell": {"a": 4.551, "b": 4.181, "c": 7.753}, "sites": [["Co", "4c", 0.1494, 0.25, 0.0013], ["Co", "4c", 0.1874, 0.25, 0.3248], ["Pd", "4c", 0.1457, 0.25, 0.6562]], "relaxed_in": "r²SCAN", "starting_structure": "a calculated one from the Alexandria database"}, "values": {"magnetic_order": "ferromagnetic", "kind_of_order_is_decided_in_this_method": true, "net_moment_μB_per_formula_unit": 4.15, "magnetisation_T": 1.31, "site_moments_μB": {"Co1": 2.08, "Co2": 2.06, "Pd": 0.32}, "spin_polarisation_at_fermi_level_percent": -57, "list_of_orders": [{"order": "parallel spins", "energy_meV_per_magnetic_atom": 0}, {"order": "spins opposed in half of the Co1–Co1 pairs at 2.49 Å, none of the Co1–Co2 pairs at 2.52 Å and 2/3 of the Co1–Co1 pairs at 4.51 Å", "energy_meV_per_magnetic_atom": 175}, {"order": "spins opposed in half of the Co1–Co1 pairs at 2.49 Å, none of the Co1–Co2 pairs at 2.52 Å and 1/3 of the Co1–Co1 pairs at 4.51 Å", "energy_meV_per_magnetic_atom": 177}, {"order": "spins opposed in all of the Co1–Co1 pairs at 2.49 Å, none of the Co1–Co2 pairs at 2.52 Å and 2/3 of the Co1–Co1 pairs at 4.51 Å", "energy_meV_per_magnetic_atom": 258}]}, "ground_state": {"method": "r²SCAN", "program": "dft", "energy_above_hull_meV_per_atom": 68}, "notes_on_the_results": {"notes": ["By their coarse meshes of k-points, the list's energies can be several meV off.", "The polarisation is averaged over about 0.1 eV, and is negative since it favours the minority spin.", "This is the lowest state found from 19 collinear starts. The list's distances and energies, per Co, are from rougher runs with fewer k-points, on the structure relaxed from parallel spins. With the two compared states relaxed and with the full k-points, the best other state lies 123 meV per Co higher. The list leaves out further states, from +192 up.", "The best other state, which lay at +175 meV per Co in the rougher runs, has relaxed into a structure that differs from the ground state's by a strain of up to 5.7% and shifts of up to 0.11 Å. A start with parallel spins that is relaxed from there reaches no clearly lower form."]}}